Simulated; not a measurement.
{"fragment": "RuF5", "formula": "RuF5", "covered_by": "H*, 10 in the cell, or 10.3 a nm²", "face": "CsCl-type RuSi(110)", "about": "Part of a network of reactions for the thermal atomic layer deposition of RuSi on itself. The slab was cut from the crystal at rev-vdW-DF2's lattice (a = 2.931 Å), and is 6.3 Å thick, with its lowest 50% of atoms held and Ru and Si outermost. In rev-vdW-DF2 it had the lowest surface energy of 8 endings of 5 low-index faces that aren't polar, each in its smallest cell, at chemical potentials midway between those of the film's equilibria with its two neighbouring solids. In rev-vdW-DF2's tests of this slab with Cl, CO and an adatom, a finer k-mesh than the energies' moved an energy of adsorption by up to 0.03 eV (1.5%), a wider cell (where the site was the same) by 0.02 eV (1.1%), and more held layers by 0.04 eV (2.2%), where the percentages are of those energies' mean size. The film is taken to be this form of the crystal, though it may grow in another, or be amorphous.", "method": "Plane-wave PAW DFT in our DFT code. rev-vdW-DF2 made the structures and vibrations, from starts that learned potentials proposed, and r²SCAN+rVV10, optB88-vdW and RPBE are single points on those structures. optB88-vdW is close kin to rev-vdW-DF2, so their agreement shows little. RPBE has no dispersion, so it binds large fragments too weakly, to the slab and to each other. A star marks what is adsorbed. Energies are electronic, with no zero-point energy unless they say so. PET-MAD ran with D3 dispersion. The slab is Ru32Si32, with its lowest 32 atoms held, in a cell of 0.97 nm² by 25 Å, with a dipole correction. Its k-mesh is 2×2 shifted for structures and 3×3 for energies, which are extrapolated from a Gaussian smearing of 0.2 eV. Each energy had a search for lower electronic states. rev-vdW-DF2's also tested for a magnet, and the other methods have spin only where it found one. In a bond or a structure the slab's atoms are marked (s) and the layer's (l), and z is from the slab's highest atom under the layer alone. Atoms count as bonded within 1.22 times the sum of their covalent radii plus 0.1 Å, and hollows of different stacking aren't told apart. Wavenumbers are with the slab held still, so by the reduced mass the stretch of a bond to one of its atoms is too low, by up to about half where that atom is much the lighter. The layer is held still too, so the stretch of a heavy atom's bond to one of its light atoms can be several times too low. The layer's copies are spectators, and whatever the equation names is added to them. Every structure has that same count, which stay whole on the slab but are arranged anew, and its energy is taken against the layer alone, as its own search arranged it, which needn't be the lowest way. What is added can squeeze the spectators into the rest of a small cell, which can cost more than on a wide face at this coverage. Only a metal atom that is added, bare or in a complex, may bond to spectators, and not if one of its ligands is their like. Any other bond to one counts as another species, and so as another step. Whether such a layer would form, or last at a process's temperature, isn't tested here.", "the_layer_alone_in_rev-vdW-DF2": {"copies_by_their_bonds": {"H to 1 Ru": 10}}, "known_errors": ["Against 9 binding energies of H, O and small molecules on Ru, Rh and Ir, derived from measurements, the mean absolute error was 0.33 eV (29% of the mean size) in rev-vdW-DF2, 0.49 (43%) in r²SCAN+rVV10, 0.33 (29%) in optB88-vdW and 0.29 (25%) in RPBE. In rev-vdW-DF2, all of them were too strong. RPBE's error is mostly that of NH₃ and two alkanes, which it binds too weakly or not at all. In rev-vdW-DF2, 7 differences between them of over 0.2 eV (0.61 on average) were 25% off, and 100% had the right sign. So rev-vdW-DF2 missed our pass mark (0.2 eV and 25%, with differences under 50% off and 85% right in sign). Trends between faces are barely tested. No measured case had a halogen, a precursor or a large ligand, or was on Mo or a compound.", "In all 26 whole reactions that were checked against tabulated enthalpies (of metal halides, carbonyls and RuO₄), all four methods put the way from the gaseous precursor to the film too far uphill, by a mean 1.6 to 1.9 eV a molecule (47% to 57% of the mean size). Their spread doesn't show this error, and how it's shared among the steps is unknown.", "That check is of clean faces. Among spectators only two values were checked, water's binding among O on Ru and CO's barrier to burning among O on Rh (with 0.44 of a layer, against the measured 0.5), and the mean absolute error was 0.18 eV (20% of the mean size) in rev-vdW-DF2, 0.33 (37%) in r²SCAN+rVV10, 0.18 (21%) in optB88-vdW and 0.27 (30%) in RPBE. These are too few for a pass.", "A lower arrangement may exist. A fragment that is no step's reactant has seldom had such a start.", "Of 161 random states and tops on covered faces, a search twice as long from another seed found one lower by over 0.1 eV for 29 (18%), by 1.12 eV at most, and only a higher one for 25. It found one for 1 of the 2 that had none.", "In 14 random cases with no spin in the narrower cells, VASP's r²SCAN+rVV10 gave the saddles' heights over their two ends within 0.008 eV of this program's on average (1.0% of their mean size), and 0.04 eV at worst."], "search": "The learned potential PET-MAD relaxed 56 starts, and then 64 changes to the lowest. The starts brought the free molecule down onto the layer or into a hole in it, or took its poses from the clean face, so a lower form may lie behind a barrier. Some were set aside, as two spectators came within bonding distance (34 starts); it broke up (4 starts). Another learned potential relaxed the lowest again. DFT relaxed 3 of the proposed structures.", "reaction": "RuF5(g) → RuF5*", "its_energy_eV": {"covered": {"rev-vdW-DF2": -4.18, "r²SCAN+rVV10": -4.64, "optB88-vdW": -4.69, "RPBE": -3.04, "range": "1.65 eV, 40% of their mean size (0.51 eV without RPBE)", "signs": "agree"}, "clean": {"rev-vdW-DF2": -4.15, "r²SCAN+rVV10": -4.54, "optB88-vdW": -4.68, "RPBE": -3.16}}, "rise_from_the_clean_face_eV": {"rev-vdW-DF2": -0.03, "r²SCAN+rVV10": -0.1, "optB88-vdW": -0.01, "RPBE": 0.12, "range": "0.22 eV, of values near zero (0.09 eV without RPBE)", "signs": "differ, but only by RPBE's"}, "entrance": "PET-MAD pressed the molecule through the layer onto the slab and lifted it off in several ways, and DFT relaxed only the highest point of the lowest one or two, with the height of its centre held and springs that keep its bonds from stretching far, which can raise it. A point whose layer then moved by over 0.8 Å is passed over, so the easiest way in may be lower. It lay 3.1 Å from the slab, and at 0.62 eV against the free molecule in rev-vdW-DF2. It was still 1.4 Å above the layer there, so that energy probably comes from bending the molecule or rearranging the layer, which weren't told apart. It may be a real cost of getting ready to bind, or may be the search's. In rev-vdW-DF2 it takes 0.6 eV/Å to hold it there, so it's on a steep slope, and the top lies elsewhere. The layer moved by up to 0.3 Å in that relaxation, so a point further in may lie higher.", "in_rev-vdW-DF2": {"bonded": "Ru to 1 Ru; F to 1 Si (×4)", "bonded_on_the_clean_face": "Ru to 1 Ru; F to 1 Si (×4)", "bonds_to_the_slab_Å": {"Ru1–Ru(s)": [2.5], "F2–Si(s)": [1.69], "F4–Si(s)": [1.69], "F5–Si(s)": [1.69], "F6–Si(s)": [1.69]}, "own_bonds_Å": {"Ru1–F2": 2.36, "Ru1–F3": 1.9, "Ru1–F4": 2.36, "Ru1–F5": 2.36, "Ru1–F6": 2.36}, "bader_charge_e": -2.67, "bader_charges_e": {"Ru1": 1.22, "F2": -0.84, "F3": -0.55, "F4": -0.84, "F5": -0.84, "F6": -0.84}, "work_function_eV": {"the_layer_alone": 5.34, "with_it": 6.29}, "moment_of_the_cell_μB": 2.73, "to_the_nearest_spectators_Å": ["F4–H(l) 2.49", "F2–H(l) 2.49", "F5–H(l) 2.50"], "structure_Å": "Ru1 0.00 0.00 2.37; F2 2.35 0.02 2.24; F3 0.00 0.00 4.27; F4 -2.35 -0.02 2.24; F5 -0.77 2.23 2.24; F6 0.77 -2.23 2.24; Ru(s) 0.00 0.00 -0.13; Si(s) 2.52 0.00 0.56; Si(s) -2.52 0.00 0.56; Si(s) -0.84 2.37 0.56; Si(s) 0.84 -2.37 0.56; H(l) -4.61 -0.66 1.41; H(l) 4.61 0.67 1.41; H(l) -0.90 4.58 1.41"}, "doubts": ["Some of these results are doubtful; see the notes after them."], "notes_on_the_results": {"doubts": ["On PET-MAD 8 of 56 starts of RuF5* broke up, so it may split where it reaches the slab, as most of those starts put it in a ready hole in the layer. Its state is only the lowest that stayed whole.", "In rev-vdW-DF2 1 of 5 starts of RuF5* on the clean face didn't stay as they were. The lowest of those became RuF4* + F*, 0.22 eV below the given state, which may be short-lived."]}, "run_times": ["a search for a fragment's layers with the learned potential PET-MAD (87 atoms): 1,477 s on 16 vCPUs (AMD EPYC).", "anneals by molecular dynamics, and relaxations with a learned potential, and not DFT (74 atoms): 25 s on one shared H100.", "relaxations with a learned potential, and not DFT, 2 runs (74 to 80 atoms): 1 to 2 s each on one shared H100.", "rev-vdW-DF2 relaxation of a slab in our DFT code, 8 runs (74 to 80 atoms): 36 to 138 s each on 16 vCPUs (AMD EPYC, Intel Xeon).", "rev-vdW-DF2 single point on a slab in our DFT code, with a search for lower electronic states, 7 runs (74 to 80 atoms): 22 to 896 s each on 16 vCPUs (AMD EPYC, Intel Xeon).", "a search for a fragment's poses with the learned potential PET-MAD (70 atoms): 726 s on 16 vCPUs (Intel Xeon).", "a search for a fragment's poses among spectators with the learned potential PET-MAD (80 atoms): 531 s on 16 vCPUs (AMD EPYC).", "r²SCAN+rVV10 single point on a slab in our DFT code, with a search for lower electronic states, 4 runs (74 to 80 atoms): 115 to 1,695 s each on 16 vCPUs (AMD EPYC, Intel Xeon).", "optB88-vdW single point on a slab in our DFT code, with a search for lower electronic states, 4 runs (74 to 80 atoms): 35 to 625 s each on 16 vCPUs (AMD EPYC, Intel Xeon).", "RPBE single point on a slab in our DFT code, with a search for lower electronic states, 4 runs (74 to 80 atoms): 38 to 667 s each on 16 vCPUs (AMD EPYC, Intel Xeon).", "rev-vdW-DF2 force constants of an adsorbate by finite differences in our DFT code (80 atoms): 479 s on 16 vCPUs (AMD EPYC).", "rev-vdW-DF2 relaxation with a molecule's height held in our DFT code, with the learned potential PET-MAD choosing the steps (80 atoms): 335 s on 16 vCPUs (AMD EPYC)."]}